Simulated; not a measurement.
{"formula": "PbTe", "space_group": "Fm-3m", "property": "the volume at which its energy is least, and the bulk modulus", "method": {"name": "AFQMC on the volume, starting from the crystal as relaxed in r²SCAN+rVV10", "program": "Our DFT code; VASP 6.6.1", "by_quantity": ["bulk modulus: AFQMC, under hydrostatic pressure; in a supercell of 8 atoms, carried to the infinite crystal by the RPA", "volume: AFQMC; in a supercell of 8 atoms, carried to the infinite crystal by the RPA"], "in_general": "Auxiliary-field quantum Monte Carlo (AFQMC), without a constraint, in a supercell of up to 168 electrons, carried to the infinite crystal by Hartree–Fock and the random-phase approximation (RPA). It takes three volumes, without vibrations. For twelve simple crystals its volumes lay 0.9% above the measurements in Goldzak et al. (2022) on average, and r²SCAN's 1.2%. Its bulk moduli missed by 2% (at most 8%), and r²SCAN's by 3%. Our DFT code does the random walk, with harder atomic datasets than a ground state's, at their own cutoff. VASP gives Hartree–Fock and the RPA. Our own scripts choose the supercells, extrapolate in the basis and the k-mesh, and add the parts.", "caveats": ["Our DFT code calculated the energy by auxiliary-field quantum Monte Carlo (AFQMC) at 30.94, 34.20 and 37.79 Å³ per atom, in a supercell of 8 atoms at one k-point, with a basis made from PBEsol's orbitals. VASP carried it to the infinite crystal by the random-phase approximation (RPA) on Hartree–Fock orbitals.", "The errors are judged from the walk's noise, and from our tests on other crystals against measurements and in larger supercells."]}, "notes": ["Our DFT code calculated the energy by auxiliary-field quantum Monte Carlo (AFQMC) at 30.94, 34.20 and 37.79 Å³ per atom, in a supercell of 8 atoms at one k-point, with a basis made from PBEsol's orbitals. VASP carried it to the infinite crystal by the random-phase approximation (RPA) on Hartree–Fock orbitals.", "The errors are judged from the walk's noise, and from our tests on other crystals against measurements and in larger supercells. The curve's shape is r²SCAN+rVV10's: the volume takes only its slope from AFQMC, and the bulk modulus its curvature too."], "structure": {"cell": {"a": 6.492}, "sites": [["Pb", "4a", 0, 0, 0], ["Te", "4b", 0.5, 0.5, 0.5]], "relaxed_in": "r²SCAN+rVV10", "starting_structure": "a measured one from the Crystallography Open Database"}, "values": {"volume_by_AFQMC_in_Å³_per_atom": 33.67, "correction_by_AFQMC_to_the_volume_in_%": -1.5, "bulk_modulus_by_AFQMC_in_GPa": 46}, "notes_on_the_results": {"notes": ["Volume by AFQMC: 33.67 ± 0.36 Å³ per atom, with the atoms at rest, which is 1.5% smaller than r²SCAN+rVV10's 34.20. That makes a = 6.458 ± 0.023 Å.", "Bulk modulus by AFQMC: 46 ± 4 GPa, at that volume. On the same path r²SCAN+rVV10 gives 45 GPa, at its own volume.", "From the smallest volume to the largest, AFQMC's energy changes by 22 meV per atom, and r²SCAN+rVV10's by −7. Of AFQMC's, Hartree–Fock gives −245, the RPA's correlation 269 and the walk −2.", "Found in the same way, and set against r²SCAN+rVV10's, the volume with Hartree–Fock alone is far over 5% larger, and with the RPA on Hartree–Fock orbitals it is about 2% smaller."], "on_the_method": {"uncertainty_of_the_calculation": {"bulk modulus": "4.0 GPa", "volume": "0.36 Å³ per atom"}}}, "run_times": {"this_calculation": ["Our DFT code, PBEsol ground state (2 atoms, 4×4×4 k-mesh): 9 s on 4 vCPUs (Intel Xeon).", "Our DFT code, r²SCAN+rVV10 relaxation in a fixed cell, 3 runs (2 atoms, 8×8×8 k-mesh, 1 step): 12 to 17 s each on 4 vCPUs (Intel Xeon), summing to 44 s.", "Our DFT code, free-projection AFQMC energy with its PBEsol orbitals, 3 runs (8 atoms, 1 k-point, 80 correlated electrons, 260 orbitals): from 29 min (statistical error of 0.9 meV per atom) to 37 min (statistical error of 1.2 meV per atom) on 32 vCPUs (Intel Xeon), summing to 1.7 h."]}}